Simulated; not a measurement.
{"formula": "La3SbTe2", "space_group": "Immm", "property": "relaxed structure and formation energy", "method": {"name": "r²SCAN+rVV10", "program": "dft", "known_error": "On compounds with a large volume per atom in our tests, it missed measured formation enthalpies by 0.06 eV per atom and volumes by 1.7% on average. Its competing phases and elements may have used one too. Put on one zero, their energies agreed within 0.13 meV per atom in nine of ten, but about one magnetic run in fifty ended in another state."}, "notes": ["A learned potential took the relaxation's first steps, and DFT finished it. No distortion of lower symmetry was looked for, except any that an order of spins or orbitals brings, so the crystal may be unstable against one.", "The values with spin–orbit coupling rest on a further run, with no atom moved. All the others leave it out.", "The hull is built from a list of measured and predicted phases of these elements, in the same method. Most of those were relaxed by a learned potential and then loosely by DFT, which in a few left the potential's cell as it was.", "The states at the Fermi level are averaged over about 0.1 eV.", "A label such as La1 counts that element's sites, in the structure's order.", "The formation energy is relative to double hcp La, rhombohedral Sb and trigonal Te.", "Our list of phases has no other structure of this formula, so none was compared."], "structure": {"cell": {"a": 4.587, "b": 6.477, "c": 13.781}, "sites": [["La", "2a", 0, 0, 0], ["La", "4i", 0, 0, 0.3384], ["Sb", "2d", 0.5, 0, 0.5], ["Te", "4j", 0.5, 0, 0.168]], "relaxed_in": "r²SCAN+rVV10", "before_relaxation": {"source": "a calculated one from the Alexandria database", "space_group": "Immm", "cell": {"a": 4.593, "b": 6.49, "c": 13.826}, "sites": [["La", "2a", 0, 0, 0], ["La", "4i", 0, 0, 0.3375], ["Sb", "2d", 0.5, 0, 0.5], ["Te", "4j", 0.5, 0, 0.1677]]}}, "values": {"formation_energy_eV_per_atom": -1.768, "energy_above_hull_meV_per_atom": 0, "cohesive_energy_eV_per_atom": 5.18, "band_gap_eV": 0.0, "states_at_fermi_level_per_eV_per_atom": 0.52, "unenhanced_sommerfeld_coefficient_mJ_per_K2_per_mol_of_atoms": 1.23, "density_g_per_cm3": 6.44, "volume_Å3_per_atom": 34.12, "magnetic_order": "none", "formation_energy_with_spin_orbit_eV_per_atom": -1.765, "band_gap_with_spin_orbit_eV": 0.0, "states_at_fermi_level_with_spin_orbit_per_eV_per_atom": 0.52, "dimensions_of_bonding": 3, "is_polar": false, "nearest_neighbours_Å": {"La–Sb": 3.2, "La–Te": 3.24}, "neighbours": {"La1": "2 Sb at 3.24 Å and 4 Te at 3.26 Å", "La2": "2 Sb at 3.20 Å and 4 Te (2 at 3.24 and 2 at 3.28 Å)", "Sb": "6 La (4 at 3.20 and 2 at 3.24 Å) [octahedron]", "Te": "6 La (2 at 3.24, 2 at 3.26 and 2 at 3.28 Å) [TeLa₆ octahedron]"}, "lowest_mixture_of_other_formulas": [{"formula": "La6SbTe5", "space_group": "C2/m", "share_of_atoms": 0.5, "formation_energy_eV_per_atom": -1.808, "structure_is_from": "Alexandria"}, {"formula": "La2SbTe", "space_group": "R-3m", "share_of_atoms": 0.5, "formation_energy_eV_per_atom": -1.725, "structure_is_by_analogy": true}], "energy_above_that_mixture_meV_per_atom": -2}, "notes_on_the_results": {"notes": ["Through its 4 Te, La1 shares edges with 4 La, and corners with 12 La (La–Te–La 89 to 180°). Through its 4 Te, La2 shares edges with 5 La, and corners with 10 La (La–Te–La 89 to 180°). That count leaves out Sb.", "The relaxed crystal is itself among the listed phases, one from Alexandria.", "No lower state came from starting with parallel spins."]}, "run_times": {"relaxation_and_ground_state": ["The learned potential PET-MAD, first guess at the structure, which DFT may not use (6 atoms): 12 s on 4 vCPUs (Intel Xeon).", "r²SCAN+rVV10 single point, 5 runs (6 atoms): from 10 s (160 k-points, light settings) to 23 s (480 k-points) on 4 vCPUs (AMD EPYC), summing to 78 s.", "r²SCAN+rVV10 relaxation (6 atoms, 192 k-points, 4 steps): 9 s on 16 vCPUs (AMD EPYC).", "r²SCAN+rVV10 single point with band energies (6 atoms, 240 k-points, bands at 193 k-points): 13 s on 16 vCPUs (AMD EPYC).", "r²SCAN+rVV10 single point with density of states (6 atoms, 135 k-points, 1,080-point k-mesh for the density of states): 10 s on 16 vCPUs (AMD EPYC).", "r²SCAN+rVV10+SOC single point with density of states (6 atoms, 135 k-points, 1,080-point k-mesh for the density of states): 29 s on 16 vCPUs (AMD EPYC).", "Together these used 22 vCPU-minutes."]}}